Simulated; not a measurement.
{"material": "amorphous Ge₃₄Te₄₅Se₂₁", "nominal_atomic_percent": {"Ge": 34.0, "Se": 21.0, "Te": 45.0}, "how_its_cells_were_made": "A learned potential (a NEP) cooled 6 melts of about 100 atoms (starting temperature 1200 K) at 0.7 K/ps, under 0.3 GPa, and another, PET-MAD, annealed them. VASP, in r²SCAN+rVV10 without spin, then relaxed each glass's atoms and volume at 0 K. The melts were cooled under a load, which was chosen to bring six trial glasses near their measured densities. So fast a quench leaves more disorder than a real glass has, and the composition may really crystallise or unmix.", "cell": "Number 6 of 6. One cell's values scatter about the glass's.", "atoms_in_the_cell": {"Ge": 34, "Se": 21, "Te": 45}, "structure": {"method": "A learned potential's quench, last relaxed in r²SCAN+rVV10 by our DFT code.", "cubic_cell_side_angstrom": 14.683, "positions_angstrom": {"Ge": [[6.79, 5.87, 7.52], [13.16, 9.64, 4.55], [6.39, 0.7, 4.87], [0.06, 12.02, 5.0], [7.29, 10.26, 2.83], [2.26, 1.31, 11.37], [2.88, 9.36, 9.84], [10.35, 2.53, 9.38], [0.73, 13.62, 13.79], [2.33, 6.83, 14.58], [14.17, 11.25, 1.61], [3.77, 11.36, 7.16], [13.71, 3.75, 1.48], [4.09, 12.74, 11.74], [7.88, 13.81, 3.65], [14.08, 0.22, 2.2], [12.3, 6.52, 6.63], [8.67, 8.96, 4.78], [11.27, 6.16, 2.68], [14.38, 9.61, 8.06], [12.33, 2.55, 4.91], [0.84, 4.61, 12.96], [5.66, 6.9, 3.86], [7.41, 11.92, 6.82], [2.6, 14.41, 5.03], [1.6, 12.61, 11.67], [4.35, 3.66, 4.9], [9.92, 13.86, 8.63], [10.48, 5.47, 10.62], [11.84, 12.26, 13.6], [5.29, 6.78, 11.07], [11.44, 14.26, 6.62], [7.08, 13.29, 0.11], [10.34, 12.5, 0.87]], "Se": [[3.02, 4.62, 13.91], [0.82, 14.4, 10.31], [6.73, 7.56, 9.36], [13.65, 3.37, 13.82], [7.97, 6.67, 4.11], [2.99, 7.07, 10.51], [11.09, 11.38, 11.56], [6.11, 12.4, 2.91], [12.06, 2.28, 2.37], [13.59, 6.03, 2.13], [10.27, 1.31, 5.33], [0.19, 14.63, 4.73], [1.27, 12.86, 1.31], [8.51, 1.1, 9.2], [14.56, 12.04, 7.43], [2.51, 9.21, 7.48], [13.36, 10.53, 14.2], [9.69, 4.67, 8.51], [10.9, 3.31, 11.59], [0.25, 6.86, 13.37], [14.15, 7.69, 5.72]], "Te": [[8.49, 11.71, 9.15], [4.79, 4.84, 2.35], [7.13, 2.84, 2.03], [11.82, 10.37, 7.31], [1.29, 2.7, 2.31], [13.6, 5.15, 8.48], [2.34, 6.56, 2.54], [0.6, 9.22, 2.66], [9.26, 0.14, 1.66], [5.87, 1.61, 14.52], [4.23, 0.9, 3.28], [4.39, 6.25, 6.11], [5.0, 8.96, 2.44], [3.19, 1.19, 7.21], [5.74, 3.63, 8.66], [1.28, 3.62, 10.54], [4.74, 0.46, 10.91], [12.2, 12.59, 2.81], [10.31, 8.03, 7.41], [0.92, 2.7, 6.92], [4.66, 12.15, 14.16], [11.96, 13.62, 10.22], [5.88, 7.81, 13.44], [0.65, 10.31, 10.95], [12.79, 6.72, 10.56], [5.02, 10.83, 10.2], [8.43, 10.74, 0.35], [9.39, 12.26, 5.11], [5.96, 14.1, 7.1], [2.2, 1.07, 13.98], [8.52, 13.81, 12.52], [10.84, 4.92, 4.98], [5.7, 4.23, 11.34], [9.82, 5.32, 0.69], [12.53, 1.36, 8.49], [8.96, 7.27, 11.79], [1.26, 4.3, 4.65], [12.99, 14.6, 13.69], [10.87, 7.38, 13.78], [8.18, 1.8, 13.06], [10.93, 8.72, 3.06], [5.96, 9.88, 6.34], [7.07, 3.14, 5.44], [3.49, 9.1, 13.86], [2.79, 11.82, 4.58]]}}, "density": {"method": "The volume that VASP's r²SCAN+rVV10 gave after the learned potential's quench.", "known_error": "It was about 4% under the measured density in 32 chalcogenide glasses and films.", "g_per_cm3": 5.18}, "thermal_conductivity": {"method": "Calculated by the harmonic theory of Allen and Feldman, in r²SCAN+rVV10 without spin, by our plane-wave PAW DFT code. That relaxed the cell's atoms again at its volume, to 0.003 eV/Å, and found its force constants by perturbation theory, at 300 eV and Γ. They were interpolated to 4×4×4 wavevectors. The long-ranged forces of the Born charges are left out in this cell, where the filled and empty levels at that k-point, which may be a defect's, lie within 0.5 eV, and the levels there are smeared by 0.05 eV. A mode's diffusivity sums its couplings to the others by the heat flux, and we gave that sum's delta function a Gaussian's standard deviation of 0.32 meV, which is four spacings of the lower half of the modes. The modes have Bose–Einstein statistics, and the structure is frozen at every temperature. Anharmonicity, the long free paths of sound waves, any electrons' heat and a film's interfaces are left out.", "known_error": "It usually reads low, and it failed its check on changes. For about 35 chalcogenide glasses and films at room temperature, it gave a median of about 0.75 of the measured value, and 0.6 to 1.15 for eight in ten. Most bulk selenides read about 0.7, as did Ge₂Sb₂Te₅, the best-measured film, while one laboratory's films and two Te-rich glasses mostly read high. It followed the changes among bulk Ge–Ga–Se glasses, but among like tellurides it did worse than assuming none. Other temperatures are unchecked, and many such glasses soften or crystallise below 600 K.", "at_300_k_w_per_m_k": 0.139, "along_x_y_and_z_at_300_k_w_per_m_k": [0.136, 0.149, 0.132], "by_temperature_w_per_m_k": {"100 K": 0.13, "150 K": 0.135, "200 K": 0.137, "250 K": 0.138, "300 K": 0.139, "400 K": 0.139, "500 K": 0.14, "600 K": 0.14}}, "run_times": ["r²SCAN+rVV10 relaxation, perturbation theory and Allen–Feldman sums in our DFT code (100 atoms): 664 s on 16 vCPUs (AMD EPYC)."]}